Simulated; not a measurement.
{"film": "amorphous SiO₂ of low density", "guest": "Co", "method": "Plane-wave PAW DFT in our DFT code, at Γ, in fixed periodic cells with one added atom of the guest. Many starts were proposed by a learned potential, and r²SCAN found every structure here, with a cutoff of 330 eV, coarse grids and a held total spin. Energies are single points at those structures, with a free spin and the program's search for lower electronic states, in r²SCAN, r²SCAN+rVV10 and PBEsol at 570 eV, and in HSE06 and DD-PBE0 at 510 eV. (The cutoffs are smooth, and the program's warnings quote their upper ends, 10% higher.) Another method may prefer another site, spin or path than r²SCAN's. DD-PBE0 is PBE0 with 1/ε∞ of exact exchange, here 0.51. A full shell with a wide gap was tested for a magnetic state only in r²SCAN. There is no spin–orbit coupling, and no thermal or zero-point term. A cell's highest filled and lowest empty Kohn–Sham levels are given where they lie at the guest, shifted for its images, which can put them outside the gap.", "cells": "The film is modelled by 5 periodic cells, with no surface, which were chosen from 12 for a low energy and a wide gap. Each was built from chosen groups, with no dangling bond, by Wooten, Winer and Weaire's bond switching on our own rough springs, at a chosen 1.8 g/cm³, so its chemistry is assumed, and a deposited film has more defects. The learned potential PET-MAD-S 1.6 then relaxed each, with or without a brief anneal, and kept whichever of 60 or more local disturbances lowered it, and r²SCAN+rVV10 relaxed it to zero stress. This record uses 2 of them.", "check_against_measurements": "We found no measured energy of solution or charge level to check these against. Ten ions' bonds in silica, two silicate glasses and As₂Se₃ were a mean of 3.7% from those in X-ray absorption, and mostly too long, which missed our mark of 3%. The measured ions have compensating charges nearby, which these lack, and six are in a glass of another composition.", "known_errors": "Cells scatter by a median 0.14 eV, and in 10 trials another seed's first search moved the stablest energy by a mean of 0.15 eV (each about 6% of a typical one), and at worst by 0.65 eV. In cells four times as large, 9 energies at charge +1 moved by a mean of 0.02 eV (about 1%), 16 at +2 by 0.10 eV (2%), and 10 at higher charges by 0.25 eV (5%), and at worst by 0.53 eV. About a tenth of charged sites have a potential that is centred away from the guest, and can be further off. VASP's r²SCAN, at the same structures, differed from 21 energies of solution by a mean of 0.04 eV (1.5%). A search twice as hard found a site over 0.1 eV lower for 16 of 81 charges, and ended that much higher for 3. Real films have rarer and deeper sites, and other defects, than a few small cells do, and their density may differ.", "film_alone": {"atoms_in_a_cell": {"Si": 36, "O": 72}, "density_g_per_cm3": 1.97, "r²SCAN_permittivity_at_Γ_as_a_median_of_three_cells": {"static": 3.31, "optical": 1.98}, "gap_at_Γ_eV": {"r²SCAN": 6.48, "r²SCAN+rVV10": 6.36, "PBEsol": 5.73, "HSE06": 7.53, "DD-PBE0": 10.99}}, "definitions": "An energy of solution is that of moving one atom from its own crystal (ferromagnetic hcp Co, relaxed in each semilocal method on a dense mesh), or from the vacuum, to the lowest site found in a cell. Any electrons go to or from the middle of that method's gap. A real contact sets another Fermi level, and each eV higher adds the charge × 1 eV, so a negative energy needn't mean that the metal dissolves. A charge is the whole cell's, and needn't be the guest's oxidation state. Its images are corrected by Kumagai and Oba's scheme. Charges from −1 to +2 were tried. A learned potential relaxed over 100 starts in a cell, in its voids and its bonds, and at each charge r²SCAN relaxed the lowest few and some others. The guest replaces no atom, so a slow reaction with the film could end lower. A charge has values only if r²SCAN leaves no loose electron, hole or spin in the film in at least half of the cells, though the film's own bonds may take up or give a pair of electrons. A level under 0 or over the gap lies in a band. Two of the film's atoms count as bonded up to 0.33 Å over their covalent radii's sum, unless both are Si, Ge, B or P and they share two or more N, O or C neighbours. A bond is listed as broken or made only if their distance also changes by over 0.5 Å, and a metal's contacts with metals, Si or Ge aren't listed.", "stablest_charge_at_mid-gap": {"r²SCAN": "+1", "r²SCAN+rVV10": "+1", "PBEsol": "+1", "HSE06": "+1", "DD-PBE0": "+1"}, "its_mean_energy_of_solution_eV": {"from_its_crystal": {"r²SCAN": 2.65, "r²SCAN+rVV10": 2.61, "PBEsol": 3.6}, "from_the_free_atom": {"r²SCAN": -1.97, "r²SCAN+rVV10": -2.28, "PBEsol": -2.22, "HSE06": -1.73, "DD-PBE0": -1.8}}, "references'_moments_μB": {"the_free_atom": 3.0, "an_atom_of_its_crystal": {"r²SCAN": 1.8, "r²SCAN+rVV10": 1.7, "PBEsol": 1.6}}, "mean_charge_levels_over_the_valence_edge_eV": {"r²SCAN": {"+2/+1": 1.61, "+1/0": 4.0, "0/−1": 5.03}, "r²SCAN+rVV10": {"+2/+1": 1.62, "+1/0": 4.03, "0/−1": 5.04}, "PBEsol": {"+2/+1": 1.18, "+1/0": 3.01, "0/−1": 4.99}, "HSE06": {"+2/+1": 2.68, "+1/0": 5.17, "0/−1": 5.75}, "DD-PBE0": {"+2/+1": 5.35, "+1/−1": 7.98}}, "methods_agree_on": {"the_stablest_charge": true, "the_sign_from_its_crystal": true, "the_sign_from_the_free_atom": true}, "by_charge": {"−1": {"mean_from_its_crystal_eV": {"r²SCAN": 5.21, "r²SCAN+rVV10": 5.32, "PBEsol": 5.87}, "mean_from_the_free_atom_eV": {"r²SCAN": 0.59, "r²SCAN+rVV10": 0.43, "PBEsol": 0.05, "HSE06": 1.66, "DD-PBE0": 3.18}, "r²SCAN_lowest_sites": {"cell 1": {"from_its_crystal_eV": 5.13, "charge_correction_in_that_eV": 0.47, "film's_bonds_changed": {"broken": {"Si–O": 1}}, "neighbours_Å": "O 1.83, Si 2.20", "guest's_Bader_charge_e": 0.35, "cell's_moment_μB": 2.0, "guest's_Hirshfeld_moment_μB": 1.94, "highest_filled_level": {"over_the_film's_valence_edge_eV": 5.44, "share_on_the_guest": 0.87}, "atoms_within_3.6_Å_of_the_guest_xyz": "O -1.21 -1.37 -0.13; Si 0.98 1.84 -0.68; O 0.08 1.13 2.30; Si -0.74 -2.54 -1.07; O 0.52 -2.33 -2.12; O 1.42 2.79 0.63; O -2.53 0.75 1.84; Si -1.33 0.58 2.90; O -0.04 2.93 -1.47; O 2.40 1.80 -1.57; Si 0.70 2.63 2.04; O -2.67 2.02 -1.32"}, "cell 2": {"from_its_crystal_eV": 5.3, "charge_correction_in_that_eV": 0.42, "film's_bonds_changed": {"broken": {"Si–O": 1}}, "neighbours_Å": "O 1.87, Si 2.17, O 2.42", "guest's_Bader_charge_e": 0.35, "cell's_moment_μB": 2.0, "guest's_Hirshfeld_moment_μB": 1.91, "highest_filled_level": {"over_the_film's_valence_edge_eV": 5.59, "share_on_the_guest": 0.91}, "atoms_within_3.6_Å_of_the_guest_xyz": "O -0.67 1.71 0.36; Si -0.51 -1.73 1.20; O -0.78 -0.20 -2.28; Si -2.24 1.59 0.41; O -2.85 0.72 -0.87; O -0.76 -1.32 2.83; Si -2.35 0.30 -2.34; O 0.59 -2.97 1.42; O -1.91 -2.66 0.89; Si 0.31 -0.49 -3.46"}}}, "0": {"mean_from_its_crystal_eV": {"r²SCAN": 3.42, "r²SCAN+rVV10": 3.46, "PBEsol": 3.75}, "mean_from_the_free_atom_eV": {"r²SCAN": -1.21, "r²SCAN+rVV10": -1.43, "PBEsol": -2.07, "HSE06": -0.33, "DD-PBE0": 0.87}, "r²SCAN_lowest_sites": {"cell 1": {"from_its_crystal_eV": 3.4, "film's_bonds_changed": {"broken": {"Si–O": 1}}, "neighbours_Å": "O 1.75, O 1.96, Si 2.17", "guest's_Bader_charge_e": 0.38, "cell's_moment_μB": 1.0, "guest's_Hirshfeld_moment_μB": 1.1, "highest_filled_level": {"over_the_film's_valence_edge_eV": 3.23, "share_on_the_guest": 0.88}, "lowest_empty_level": {"over_the_film's_valence_edge_eV": 5.32, "share_on_the_guest": 0.48}, "atoms_within_3.6_Å_of_the_guest_xyz": "O -0.47 -1.00 -1.36; O -0.05 1.10 1.62; Si 0.87 1.65 -1.11; Si -1.48 0.59 2.31; O 1.47 2.61 0.09; O -2.66 0.76 1.22; Si 0.67 2.63 1.47; O -0.29 2.60 -1.77; Si -0.58 -2.50 -1.86; O -1.34 -0.95 2.78; O 2.08 1.36 -2.14"}, "cell 2": {"from_its_crystal_eV": 3.43, "film's_bonds_changed": {"broken": {"Si–O": 1}}, "neighbours_Å": "O 1.76, O 1.96, Si 2.17", "guest's_Bader_charge_e": 0.37, "cell's_moment_μB": 1.0, "guest's_Hirshfeld_moment_μB": 1.09, "highest_filled_level": {"over_the_film's_valence_edge_eV": 3.07, "share_on_the_guest": 0.87}, "lowest_empty_level": {"over_the_film's_valence_edge_eV": 5.26, "share_on_the_guest": 0.49}, "atoms_within_3.6_Å_of_the_guest_xyz": "O -0.58 0.48 -1.59; O 0.46 -1.31 1.38; Si 2.12 0.45 -0.04; Si 1.73 -2.14 0.66; Si 0.07 -0.26 -2.85; O 2.78 -1.07 0.06; Si -0.65 -1.55 2.58; O -2.08 -1.38 1.86; O 2.62 1.10 1.37; O 0.28 -1.88 -2.60; O 2.76 1.35 -1.23; O 1.17 -3.12 -0.48; O 0.69 2.85 1.69"}}}, "+1": {"mean_from_its_crystal_eV": {"r²SCAN": 2.65, "r²SCAN+rVV10": 2.61, "PBEsol": 3.6}, "mean_from_the_free_atom_eV": {"r²SCAN": -1.97, "r²SCAN+rVV10": -2.28, "PBEsol": -2.22, "HSE06": -1.73, "DD-PBE0": -1.8}, "r²SCAN_lowest_sites": {"cell 1": {"from_its_crystal_eV": 2.7, "charge_correction_in_that_eV": 0.44, "film's_bonds_changed": "none", "neighbours_Å": "O 2.00, O 2.03, O 2.24, O 2.28, O 2.41", "guest's_Bader_charge_e": 0.81, "cell's_moment_μB": 2.0, "guest's_Hirshfeld_moment_μB": 1.87, "highest_filled_level": {"over_the_film's_valence_edge_eV": 2.97, "share_on_the_guest": 0.91}, "lowest_empty_level": {"over_the_film's_valence_edge_eV": 5.09, "share_on_the_guest": 0.36}, "atoms_within_3.6_Å_of_the_guest_xyz": "O 1.13 1.56 0.53; O -1.49 -1.37 -0.13; O 1.26 -1.24 -1.37; O 1.11 -1.56 1.24; O 0.02 1.64 -1.76; Si 1.40 -2.36 -0.15; Si 0.71 2.62 -0.67; Si -2.17 -1.43 1.39; Si -1.19 -2.72 -1.07; O -2.61 0.04 1.80; Si 0.41 -1.65 2.75; Si 2.17 1.63 1.81; Si 0.62 -1.54 -2.88; O -1.12 -2.08 2.43; O 0.16 -3.39 -0.41; O 2.86 0.20 2.05; O -0.80 -2.28 -2.57"}, "cell 2": {"from_its_crystal_eV": 2.6, "charge_correction_in_that_eV": 0.44, "film's_bonds_changed": "none", "neighbours_Å": "O 2.07, O 2.08, O 2.17, O 2.47", "guest's_Bader_charge_e": 0.81, "cell's_moment_μB": 2.0, "guest's_Hirshfeld_moment_μB": 1.93, "highest_filled_level": {"over_the_film's_valence_edge_eV": 2.64, "share_on_the_guest": 0.94}, "atoms_within_3.6_Å_of_the_guest_xyz": "O 0.84 1.79 0.64; O -1.65 -0.81 -0.99; O 1.37 -1.47 -0.82; O -1.67 1.34 1.23; O 2.44 -0.47 1.38; Si -0.52 2.48 1.30; Si 2.77 -1.36 0.04; Si -2.70 -1.71 -0.07; Si -1.63 -0.85 -2.66; O -2.81 -1.00 1.34; O -0.18 -1.46 -2.99; Si 1.07 -2.21 -2.27; Si -2.64 0.36 2.15; Si 2.23 2.65 0.28"}}}, "+2": {"mean_from_its_crystal_eV": {"r²SCAN": 4.28, "r²SCAN+rVV10": 4.17, "PBEsol": 5.29}, "mean_from_the_free_atom_eV": {"r²SCAN": -0.35, "r²SCAN+rVV10": -0.72, "PBEsol": -0.53, "HSE06": -0.65, "DD-PBE0": -1.66}, "r²SCAN_lowest_sites": {"cell 1": {"from_its_crystal_eV": 4.14, "charge_correction_in_that_eV": 1.77, "film's_bonds_changed": "none", "neighbours_Å": "O 1.98, O 2.00, O 2.04, O 2.08, O 2.25", "guest's_Bader_charge_e": 1.4, "cell's_moment_μB": 3.0, "guest's_Hirshfeld_moment_μB": 2.67, "highest_filled_level": {"over_the_film's_valence_edge_eV": -1.57, "share_on_the_guest": 0.81}, "lowest_empty_level": {"over_the_film's_valence_edge_eV": 0.55, "share_on_the_guest": 0.89}, "atoms_within_3.6_Å_of_the_guest_xyz": "O 0.99 1.49 0.85; O -1.51 -1.31 0.12; O 1.16 -1.26 -1.11; O 0.02 1.52 -1.42; O 0.96 -1.46 1.42; Si 0.68 2.62 -0.36; Si 1.32 -2.40 0.12; Si -1.28 -2.72 -0.82; Si -2.28 -1.38 1.64; Si 0.55 -1.60 -2.67; O -2.67 0.11 2.00; Si 0.50 1.35 -3.03; O -0.87 -2.30 -2.32; O 0.28 -0.19 -3.37; Si 2.08 1.61 2.14; O 0.05 -3.40 -0.14; Si 0.31 -1.62 2.99; O -1.22 -2.04 2.65"}, "cell 2": {"from_its_crystal_eV": 4.42, "charge_correction_in_that_eV": 1.8, "film's_bonds_changed": "none", "neighbours_Å": "O 2.04, O 2.06, O 2.08, O 2.11, O 2.28", "guest's_Bader_charge_e": 1.43, "cell's_moment_μB": 3.0, "guest's_Hirshfeld_moment_μB": 2.7, "lowest_empty_level": {"over_the_film's_valence_edge_eV": 0.38, "share_on_the_guest": 0.9}, "atoms_within_3.6_Å_of_the_guest_xyz": "O 0.78 -1.22 1.43; O 1.30 0.14 -1.59; O 1.36 1.17 1.06; O -2.06 -0.05 -0.45; O -0.54 1.84 -1.22; Si -1.96 1.12 -1.64; Si 1.77 -0.05 2.16; Si 0.88 1.67 -2.09; Si 2.09 2.57 0.41; O -1.53 0.35 -2.96; Si 0.66 -2.92 1.57; O 1.91 2.57 -1.23; Si 2.86 -0.44 -1.88; Si -3.21 -1.29 -0.68; O 0.40 -3.52 0.09; O -2.35 -2.64 -0.68"}}}}, "doubts": ["The cells are too small for a higher charge, which may be stabler."], "run_times": ["the guest's starting places, by geometry alone, 2 runs: 16 s each on 4 vCPUs (Intel Xeon).", "relaxations with a learned potential, and not DFT, 16 runs (109 atoms): 7 to 21 s each on one shared H100.", "relaxations at each charge, in r²SCAN at the searches' cutoff, in our DFT code, 2 runs (109 atoms): 280 to 322 s each on one H100.", "single points in r²SCAN, then r²SCAN+rVV10, then PBEsol, with the search for lower states, in our DFT code, 10 runs (108 to 109 atoms): 68 to 397 s each on 8 vCPUs (AMD EPYC, AMD EPYC 9755, Intel Xeon).", "single points in HSE06, then DD-PBE0, with the search for lower states, in our DFT code, 2 runs (108 atoms): 13 to 14 s each on one H200.", "single points in HSE06, then DD-PBE0, with the search for lower states, in our DFT code, 7 runs (109 atoms): 40 to 63 s each on one H100.", "single points in HSE06, then DD-PBE0, with the search for lower states, in our DFT code (109 atoms): 2,097 s on 16 vCPUs (Intel Xeon 6975P-C).", "relaxations of the film with the guest taken out, in r²SCAN at the searches' cutoff, in our DFT code, 2 runs (108 atoms): 234 to 240 s each on 4 vCPUs (AMD EPYC 9755).", "the free atom in r²SCAN, in our DFT code (1 atoms): 367 s on 8 vCPUs (AMD EPYC).", "the free atom in r²SCAN+rVV10, in our DFT code (1 atoms): 169 s on 8 vCPUs (AMD EPYC).", "the free atom in PBEsol, in our DFT code (1 atoms): 37 s on 8 vCPUs (AMD EPYC).", "the free atom in HSE06, in our DFT code (1 atoms): 197 s on 8 vCPUs (AMD EPYC).", "the free atom in DD-PBE0, in our DFT code (1 atoms): 290 s on 8 vCPUs (Intel Xeon).", "the guest's own crystal, relaxed in r²SCAN, in our DFT code (2 atoms): 24 s on 8 vCPUs (AMD EPYC).", "the guest's own crystal, relaxed in r²SCAN+rVV10, in our DFT code (2 atoms): 17 s on 8 vCPUs (AMD EPYC).", "the guest's own crystal, relaxed in PBEsol, in our DFT code (2 atoms): 10 s on 8 vCPUs (AMD EPYC)."]}